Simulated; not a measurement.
{"series": "XPS lines: Impurities in place of O at interface 1, in a stack of amorphous HfO₂ and amorphous SiO₂ between TiN(001) electrodes with 1.7 more O per nm², by the element", "what_changes": "the element. The atom with the hole differs too, as each member says", "about": "These values are gathered from the members' own records, and the series may have further members that aren't given here. A pair of members is compared in the methods that have both. The methods disagree on it if two put it in opposite orders, each by more than any stated margin, and it's otherwise too close to tell if one is within that margin. Signs are counted likewise. A percentage is null where the mean size is within the margin. Agreement between methods doesn't show that they're right.", "quantities": [{"quantity": "the change that the defect makes in an atom's O 1s binding energy, in eV", "methods_and_checks": ["XPS binding energies by ΔSCF in VASP 6.6.1, with plane waves to 420 eV and PAW potentials, in the meta-GGA r²SCAN, the meta-GGA LAK and the GGA PBEsol, each self-consistent. A binding energy is the total energy with one core electron taken from one atom, less the ground state's, with the atoms held. The valence electrons relax about the hole. The hole is spherical and has no spin, and the other core electrons are frozen, so there are no multiplets, spin–orbit splittings, satellites or widths. The structures were relaxed beforehand in our DFT code's r²SCAN. The runs have the one k-point (¼, ¼, 0), 0.2 eV of Gaussian smearing and no spin. The electron goes to the Fermi level, so the cell stays neutral. The hole's periodic images are removed by this study's own model of a Gaussian charge between grounded plates, with the oxide's calculated optical permittivity. The metal's electrons screen the hole, partly on its own atom, whose gain is counted in the bands within about 1 eV of the Fermi level. Holes are made only in the metal and within about 5.5 Å of it, since in so small a cell a further one and its images can pull the oxide's conduction band down to the Fermi level. The defect has the lowest form that a search found near its site, from starts that were built by rule or proposed by learned potentials. It's named as it was built, and its bonds show what it became. Only a few of the added and near atoms have a hole. Most near ones were picked for a bond to an added atom or for the largest change of their potential in our DFT code, so they aren't typical. The Fermi level sets its charge. Its own images are removed by that model too, with the static permittivity and a charge that is fitted to the far atoms' levels. Each binding energy is calculated as a difference from the same line in a gas, and put on an absolute scale by the measured O 1s at 539.9 eV in H₂O (as given in Huang, J. Chem. Theory Comput., 20, 7990, 2024). A shift uses no measured value. Against measurements, this study's HSE06 values (r²SCAN's at metals) were off on average by 0.32 eV (28.4%) in 55 shifts of atoms at interfaces or defects (with the right sign in 50 of the 51 of 0.3 eV or more), 0.33 eV (12.1%) in 16 shifts between layers (with the right sign in 16 of the 16 of 0.3 eV or more) and 0.42 eV (42% of a typical shift of 1 eV) in 38 lines counted from another element's or from a metal's Fermi level. Our marks are 25% with nine right signs in ten for each of the first two groups, and 0.5 eV for the third. By those, the first misses. Without GeO₂'s values, whose miss led us to change Ge's PAW file, the first group was 0.29 eV (26.6%) off, and the first misses. 49 more measured values have no calculated one. A measured peak's assignment to a bonding is itself often inferred, and some were measured on another shell, as Ga's and Ge's 3d. Of the shifts in the first two groups, O's 12 were 0.50 eV (32.1%) off. As a test of the frozen core, HSE06's shifts between gas molecules were set against all-electron ΔSCF in PySCF: O 1s was, on average over 15 shifts, 0.02 eV (1%) off. Each value is one atom's, in one small model, and atoms of one bonding differ by a few tenths of an eV in a glass. The core is frozen but for the hole."], "members": [{"member": "C in place of O (built at O181), 2.1 Å into the amorphous HfO₂ from the electrode's outer plane at interface 1: O180, 2.8 Å from the defect's centre, with bonds to three Hf", "note": "With the defect, 7 bonds beyond the defect's own atoms have formed or broken, so the changes include a rearrangement of the stack.", "r²SCAN": -0.36, "LAK": -0.38, "PBEsol": -0.32}, {"member": "Cl in place of O (built at O181), 2.4 Å into the amorphous HfO₂ from the electrode's outer plane at interface 1: O180, 3.3 Å from the defect's centre, with bonds to three Hf", "note": "With the defect, 13 bonds beyond the defect's own atoms have formed or broken, so the changes include a rearrangement of the stack.", "r²SCAN": 0.69, "LAK": 0.67}, {"member": "H in place of O (built at O181), 2.1 Å into the amorphous HfO₂ from the electrode's outer plane at interface 1: O180, 2.7 Å from the defect's centre, with bonds to three Hf", "r²SCAN": 0.12}, {"member": "N in place of O (built at O181), 2.0 Å into the amorphous HfO₂ from the electrode's outer plane at interface 1: O180, 2.8 Å from the defect's centre, with bonds to three Hf", "r²SCAN": -0.18, "LAK": -0.18, "PBEsol": -0.15}], "agreement": {"margin": 0.1, "all methods": {"on_each_member's_sign": {"agree": 3, "disagree": 0}, "on_each_pair's_order": {"agree": 3, "disagree": 0}}, "LAK against r²SCAN": {"on_each_member's_sign": {"agree": 3, "disagree": 0}, "on_each_pair's_order": {"agree": 3, "disagree": 0}, "mean_difference": -0.0133, "mean_absolute_difference_as_percent_of_the_mean_size": 3.3, "mean_absolute_difference_in_changes_between_members_as_percent_of_their_mean_size": 1.9}, "PBEsol against r²SCAN": {"on_each_member's_sign": {"agree": 2, "disagree": 0}, "on_each_pair's_order": {"agree": 1, "disagree": 0}, "mean_difference": 0.035, "mean_absolute_difference_as_percent_of_the_mean_size": 13.0, "mean_absolute_difference_in_changes_between_members_as_percent_of_their_mean_size": 5.6}}}, {"quantity": "the change that the defect makes in an atom's Ti 2p binding energy, in eV", "methods_and_checks": ["XPS binding energies by ΔSCF in VASP 6.6.1, with plane waves to 420 eV and PAW potentials, in the meta-GGA r²SCAN, the meta-GGA LAK and the GGA PBEsol, each self-consistent. A binding energy is the total energy with one core electron taken from one atom, less the ground state's, with the atoms held. The valence electrons relax about the hole. The hole is spherical and has no spin, and the other core electrons are frozen, so there are no multiplets, spin–orbit splittings, satellites or widths. The structures were relaxed beforehand in our DFT code's r²SCAN. The runs have the one k-point (¼, ¼, 0), 0.2 eV of Gaussian smearing and no spin. The electron goes to the Fermi level, so the cell stays neutral. The hole's periodic images are removed by this study's own model of a Gaussian charge between grounded plates, with the oxide's calculated optical permittivity. The metal's electrons screen the hole, partly on its own atom, whose gain is counted in the bands within about 1 eV of the Fermi level. Holes are made only in the metal and within about 5.5 Å of it, since in so small a cell a further one and its images can pull the oxide's conduction band down to the Fermi level. The defect has the lowest form that a search found near its site, from starts that were built by rule or proposed by learned potentials. It's named as it was built, and its bonds show what it became. Only a few of the added and near atoms have a hole. Most near ones were picked for a bond to an added atom or for the largest change of their potential in our DFT code, so they aren't typical. The Fermi level sets its charge. Its own images are removed by that model too, with the static permittivity and a charge that is fitted to the far atoms' levels. Each binding energy is calculated as a difference from the same line in a gas, and put on an absolute scale by the measured Ti 2p₃/₂ at 465.4 eV in TiCl₄ (as given in Kahk, Faraday Discuss., 236, 364, 2022). A shift uses no measured value. Against measurements, this study's HSE06 values (r²SCAN's at metals) were off on average by 0.32 eV (28.4%) in 55 shifts of atoms at interfaces or defects (with the right sign in 50 of the 51 of 0.3 eV or more), 0.33 eV (12.1%) in 16 shifts between layers (with the right sign in 16 of the 16 of 0.3 eV or more) and 0.42 eV (42% of a typical shift of 1 eV) in 38 lines counted from another element's or from a metal's Fermi level. Our marks are 25% with nine right signs in ten for each of the first two groups, and 0.5 eV for the third. By those, the first misses. Without GeO₂'s values, whose miss led us to change Ge's PAW file, the first group was 0.29 eV (26.6%) off, and the first misses. 49 more measured values have no calculated one. A measured peak's assignment to a bonding is itself often inferred, and some were measured on another shell, as Ga's and Ge's 3d. As a test of the frozen core, HSE06's shifts between gas molecules were set against all-electron ΔSCF in PySCF: Ti 2p was, in one shift, 0.29 eV (7%) too large. Each value is one atom's, in one small model, and atoms of one bonding differ by a few tenths of an eV in a glass. The core is frozen but for the hole."], "members": [{"member": "C in place of O (built at O181), 2.1 Å into the amorphous HfO₂ from the electrode's outer plane at interface 1: Ti110, bonded to the added C, with bonds to five N and one C", "note": "With the defect, 7 bonds beyond the defect's own atoms have formed or broken, so the changes include a rearrangement of the stack.", "r²SCAN": -0.28, "LAK": -0.25, "PBEsol": -0.34}, {"member": "Cl in place of O (built at O181), 2.4 Å into the amorphous HfO₂ from the electrode's outer plane at interface 1: Ti110, bonded to the added Cl, with bonds to five N and one Cl", "note": "With the defect, 13 bonds beyond the defect's own atoms have formed or broken, so the changes include a rearrangement of the stack.", "r²SCAN": -0.33, "LAK": -0.36, "PBEsol": -0.29}, {"member": "F in place of O (built at O181), 2.1 Å into the amorphous HfO₂ from the electrode's outer plane at interface 1: Ti110, bonded to the added F, with bonds to five N and one F", "r²SCAN": -0.27, "LAK": -0.29, "PBEsol": -0.23}, {"member": "H in place of O (built at O181), 2.1 Å into the amorphous HfO₂ from the electrode's outer plane at interface 1: Ti110, bonded to the added H, with bonds to five N and one H", "r²SCAN": -0.3, "LAK": -0.32, "PBEsol": -0.28}, {"member": "N in place of O (built at O181), 2.0 Å into the amorphous HfO₂ from the electrode's outer plane at interface 1: Ti110, bonded to the added N, with bonds to six N", "r²SCAN": 0.25, "LAK": 0.27, "PBEsol": 0.18}], "agreement": {"margin": 0.1, "all methods": {"on_each_member's_sign": {"agree": 5, "disagree": 0}, "on_each_pair's_order": {"agree": 4, "disagree": 0, "too_close_to_tell": 6}}, "LAK against r²SCAN": {"on_each_member's_sign": {"agree": 5, "disagree": 0}, "on_each_pair's_order": {"agree": 4, "disagree": 0, "too_close_to_tell": 6}, "mean_difference": -0.004, "mean_absolute_difference_as_percent_of_the_mean_size": 8.4, "mean_absolute_difference_in_changes_between_members_as_percent_of_their_mean_size": 13.4}, "PBEsol against r²SCAN": {"on_each_member's_sign": {"agree": 5, "disagree": 0}, "on_each_pair's_order": {"agree": 4, "disagree": 0, "too_close_to_tell": 6}, "mean_difference": -0.006, "mean_absolute_difference_as_percent_of_the_mean_size": 16.1, "mean_absolute_difference_in_changes_between_members_as_percent_of_their_mean_size": 26.9}}}]}